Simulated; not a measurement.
{"formula": "Cu2HgSiSe2S2", "space_group": "Fmm2", "property": "surface energy and band edges", "of": {"face": "(0 0 1)", "terminations": ["half a plane of Cu, with 2 S at 1.10 Å beneath it as cut", "half a plane of Cu, with 2 Se at 1.39 Å beneath it as cut"]}, "method": {"name": "r²SCAN on a slab", "program": "dft"}, "notes": ["The cut leaves half of one plane on each side, and a face that ends in a whole plane can have very different values.", "The cut breaks 6.3 Cu–S (2.29 Å) and 6.3 Cu–Se (2.43 Å) bonds per nm², for the two new faces together.", "The slab's two sides differ, so its energy and stress are their means, and any pair of numbers is in the order of the terminations.", "The slab is bare and stoichiometric. A learned potential (PET-OMat) chose its cut.", "The values leave out spin–orbit coupling.", "The remaining notes are on the crystal's structure and ground state.", "r²SCAN puts Cu's and Ag's filled d levels too high, so such a compound's gap is typically 0.6 to 1.1 eV too narrow, and can close."], "caution": "Some of these results are doubtful; see the notes after them.", "structure": {"cell": {"a": 7.92, "b": 7.962, "c": 10.574}, "sites": [["Cu", "8b", 0.25, 0.25, 0], ["Hg", "4a", 0, 0, 0.2376], ["Si", "4a", 0, 0, 0.7272], ["Se", "8c", 0, 0.2195, 0.8681], ["S", "8d", 0.2167, 0, 0.6043]], "relaxed_in": "r²SCAN", "starting_structure": "a calculated one from the Open Quantum Materials Database", "slab": {"atoms": 32, "thickness_A": 21.1, "surface_cell": {"a": 5.62, "b": 5.62, "gamma": 90.3}}}, "values": {"mean_surface_energy_J_per_m2": null, "ionisation_energy_eV": null, "electron_affinity_eV": null}, "ground_state": {"method": "r²SCAN", "program": "dft", "energy_above_hull_meV_per_atom": 23, "magnetic_order": "none"}, "notes_on_the_results": {"notes": ["As cut, the slab seems to have an electric field inside, from a polar cut or from charge that passes between its sides, and it wasn't relaxed. Another termination of this face needn't have one. Such a field tilts a slab's levels, and makes its energy depend on its thickness. So its figures are unreliable, and none is given as a value."], "on_the_method": {"known_error": "None applies, since it gives no value."}}, "run_times": {"this_property": ["The learned potential PET-OMat, first guess at the structure, which DFT may not use (8 atoms): 13 s on 4 vCPUs (AMD EPYC).", "The learned potential PET-OMat, screening and relaxations of candidate slabs, 4 runs (at most 128 atoms): from 68 s (1 face) to 6.9 min (13 faces) on 16 vCPUs, summing to 11 min.", "r²SCAN single point, 26 runs: from 26 s (32 atoms, 25 k-points, cell with vacuum) to 10 min (80 atoms, 54 k-points, cell with vacuum) on 16 vCPUs (AMD EPYC), summing to 69 min.", "r²SCAN single point, 7 runs: from 33 s (8 atoms, 175 k-points) to 87 s (16 atoms, 132 k-points) on 4 vCPUs (AMD EPYC), summing to 6.3 min.", "r²SCAN relaxation in a fixed cell, 6 runs (cell with vacuum): from 44 s (32 atoms, 12 k-points, 5 steps) to 6.7 min (96 atoms, 8 k-points, 9 steps) on 16 vCPUs (AMD EPYC), summing to 20 min.", "r²SCAN single point with band energies, 3 runs (cell with vacuum): from 1.9 min (48 atoms, 20 k-points, bands at 16 k-points) to 8.2 min (80 atoms, 15 k-points, bands at 17 k-points) on 16 vCPUs (AMD EPYC), summing to 16 min.", "r²SCAN single point with band energies (8 atoms, 5×5×5 k-mesh, bands at 1 k-point): 21 s on 4 vCPUs (AMD EPYC).", "HSE06 single point with band energies (8 atoms, 5×5×5 k-mesh, bands at 2 k-points): 48 s on 16 vCPUs (AMD EPYC).", "HSE06 single point, 3 runs (cell with vacuum): from 16 min (32 atoms, 9 k-points) to 1.8 h (48 atoms, 6 k-points) on 16 vCPUs (AMD EPYC), summing to 3.3 h.", "Together these used 85 vCPU-hours.", "These runs were for 7 cuts of its faces together."]}}